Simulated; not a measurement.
{"formula": "Ag2OsCl4F2", "space_group": "C2/m", "property": "magnetic ordering temperature, exchange couplings and magnons", "method": {"name": "r²SCAN+rVV10 fit to collinear orders' energies, with a classical Monte Carlo", "program": "The DFT code and UppASD 6.0.2", "known_error": "On insulators in our tests, it came within a quarter of the measured ordering temperature for 8 of 17, and was mostly too high."}, "notes": ["The couplings are from the energies of collinear orders, with the relaxed crystal held. 16 runs were made, in cells of up to 36 atoms. The k-meshes have 16 to 32 points.", "The magnons are from linear spin-wave theory without anisotropy.", "The Curie–Weiss temperature is much rougher than an ordering temperature, and can have the wrong sign where couplings compete.", "A coupling's neighbours are the number of such pairs that an atom of its first site has, on average.", "With the same couplings, quantum spins S would have mean-field and Curie–Weiss temperatures (S + 1)/S times as large as these classical ones.", "The values leave out spin–orbit coupling.", "The remaining notes are on the crystal's structure and ground state.", "Without a U, the gap in r²SCAN+rVV10 of a compound with moments on an open d shell can be several times too narrow.", "With spin–orbit coupling a gap in r²SCAN+rVV10 is usually too narrow, so it needn't be nearer the real one than the gap without.", "The magnetic orders were compared without spin–orbit coupling, which is strong on Os, and can change which is lowest.", "r²SCAN+rVV10 can choose the wrong magnetic order, or give one to a crystal that really has none."], "structure": {"cell": {"a": 9.86, "b": 7.952, "c": 5.247, "beta": 97.7}, "sites": [["Ag", "4i", 0.3708, 0, 0.8581], ["Os", "2a", 0, 0, 0], ["Cl", "8j", 0.1357, 0.2012, 0.2361], ["F", "4i", 0.1228, 0, 0.7497]], "relaxed_in": "r²SCAN+rVV10", "starting_structure": "a calculated one from the Alexandria database"}, "values": {"neel_temperature_K": 20, "mean_field_temperature_K": 30, "curie_weiss_temperature_K": -38, "model_keeps_the_order": true, "magnon_bandwidth_meV": 8.4, "fastest_magnon_speed_km_per_s": 5.1, "slowest_magnon_speed_km_per_s": 3.1, "mean_spins_with_what_they_induce_μB": {"Os": 2.0}, "chief_couplings": [{"pair": "Os–Os", "distance_Å": 5.25, "neighbours": 2, "spins": "opposed", "J_meV": -1.62}, {"pair": "Os–Os", "distance_Å": 6.33, "neighbours": 4, "spins": "opposed", "J_meV": -1.39}, {"pair": "Os–Os", "distance_Å": 7.79, "neighbours": 4, "spins": "parallel", "J_meV": -0.08}, {"pair": "Os–Os", "distance_Å": 7.95, "neighbours": 2, "spins": "parallel", "J_meV": -0.26}, {"pair": "Os–Os", "distance_Å": 8.64, "neighbours": 4, "spins": "parallel", "J_meV": -0.05}]}, "ground_state": {"method": "r²SCAN+rVV10", "program": "dft", "energy_above_hull_meV_per_atom": 74, "magnetic_order": "antiferromagnetic"}, "notes_on_the_results": {"notes": ["They are fitted to E = −Σ J e·e over pairs of unit vectors, so a positive J favours parallel spins. There are 5 couplings, out to 8.6 Å, which take in those of longer bonds. The fit misses the energies by 0.01 meV per spin, where those energies span 8.8 meV per spin.", "All of one atom's couplings add up to: Os +7.74 meV. In such a sum each counts as positive where it favours this order. In the model, parallel spins lie 8.8 meV per spin above this order, with the structure held.", "In the model this order is stable against every small turn, so no spiral, canting or other order lies lower."]}, "run_times": {"this_property": ["r²SCAN+rVV10 single point, 16 runs (spin-polarised): from 9 s (18 atoms, 3×3×3 k-mesh) to 56 s (36 atoms, 18 k-points) on 16 vCPUs (Intel Xeon), summing to 5.6 min.", "UppASD, classical Heisenberg Monte Carlo temperature scan with the model's ground state and spin waves (2 spins and 16 couplings per cell, supercells of some thousands of spins): 22 s on 16 vCPUs (AMD EPYC).", "Together these used 95 vCPU-minutes."]}}